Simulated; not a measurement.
{"formula": "Ti2Ta4V", "space_group": "P-1", "property": "electric field gradients and quadrupole couplings", "method": {"name": "r²SCAN", "program": "dft", "known_error": "In our tests on 74 crystals, none a known magnet or with a U, 83 quadrupole couplings lay typically 10% from the measured ones, but small ones can be far off, and in four salts with nearly degenerate d orbitals Fe's Mössbauer splittings were mostly 1.6 to 3 times too large."}, "notes": ["The gradients are for atoms at rest. Vzz is the tensor's principal value of largest size. A coupling is the size of eQVzz/h, for the isotope's tabulated quadrupole moment Q (Stone, IAEA, INDC(NDS)-0833, 2021). A site's number counts its element's sites in the structure's order.", "Spin–orbit coupling is left out, which can move the gradients at and beside Ta. In our tests it moved some heavy elements' by next to nothing, and Bi's in Bi₂Se₃ by over half.", "The gradients are those of the magnetic state, whose order, uneven filling of the orbitals or slight distortion can give a site a gradient or an asymmetry that the structure's symmetry forbids. Where it makes a site's atoms differ, the largest is given. An NQR line leaves out the hyperfine field of that order, which would split it.", "The remaining notes are on the crystal's structure and ground state.", "r²SCAN can give a metal moments that are too large, or that the real one lacks, and can choose the wrong order."], "caution": "Some of these results are doubtful; see the notes after them.", "structure": {"cell": {"a": 2.86, "b": 7.057, "c": 7.057, "alpha": 118.52, "beta": 98.05, "gamma": 96.86}, "sites": [["Ti", "2i", 0.5042, 0.2737, 0.4171], ["Ta", "2i", 0.1319, 0.5724, 0.8544], ["Ta", "2i", 0.2612, 0.1383, 0.7197], ["V", "1a", 0, 0, 0]], "relaxed_in": "r²SCAN", "starting_structure": "a calculated one from the Alexandria database"}, "values": {"sites": {"Ti": {"Vzz_1e21_V_per_m2": -0.99, "asymmetry": 0.73, "isotope": "49Ti", "quadrupole_coupling_size_MHz": 5.93, "highest_NQR_line_MHz": 1.2}, "Ta1": {"Vzz_1e21_V_per_m2": -5.79, "asymmetry": 0.11, "isotope": "181Ta", "quadrupole_coupling_size_MHz": 444, "highest_NQR_line_MHz": 95.0}, "Ta2": {"Vzz_1e21_V_per_m2": 7.3, "asymmetry": 0.93, "isotope": "181Ta", "quadrupole_coupling_size_MHz": 559, "highest_NQR_line_MHz": 109}, "V": {"Vzz_1e21_V_per_m2": 1.61, "asymmetry": 0.6, "Vzz_axis": "towards a neighbouring Ti", "isotope": "51V", "quadrupole_coupling_size_MHz": 2.03, "highest_NQR_line_MHz": 0.418}}}, "ground_state": {"method": "r²SCAN", "program": "dft", "energy_above_hull_meV_per_atom": 81, "magnetic_order": "antiferromagnetic"}, "notes_on_the_results": {"notes": ["By Löwdin's projections, V's d orbitals hold 3.91 electrons, and dxy + dx²−y² − (dxz + dyz)/2 − dz² is −0.01, with z along the axis of Vzz. These counts move charge from anions to cations, so they compare only between sites with like neighbours, and to about 0.03 electron. A positive imbalance makes Vzz more positive, but uneven p orbitals, which aren't counted, often outweigh it.", "At Ti, Ta1 and Ta2, a coarser mesh of k-points may change the gradient by up to a quarter, or by 0.04 × 10²¹ V/m² where it is small.", "Where the asymmetry is near 1, Vzz's sign and axis say little."]}, "run_times": {"this_property": ["r²SCAN single point with electric field gradients, 2 runs (14 atoms, spin-polarised): 2.1 min (420 k-points) and 5.8 min (792 k-points) on 16 vCPUs.", "r²SCAN single point (14 atoms, 420 k-points, spin-polarised): 2.1 min on 16 vCPUs (AMD EPYC).", "Together these used 2.7 vCPU-hours."]}}